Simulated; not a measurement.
{"material": "rutile TiO₂ with 1 Ta for Ti and 1 N for O in 16 formula units, in the lowest arrangement found, stress-free", "wanted": "its permittivity, soft modes and gap, as a capacitor's dielectric", "series": ["rutile TiO₂ with 1 M for Ti and 1 N for O in 16 formula units, in the lowest arrangement found, stress-free: M changes", "rutile TiO₂ with n times 1 Ta for Ti and 1 N for O, in the lowest arrangement found, stress-free: the share changes"], "method": "Plane-wave PAW DFT in VASP 6.6.1 (a patched build, r10), at 0 K and without spin, in a neutral periodic cell, Ti₁₅TaO₃₁N. It has a cutoff of 600 eV, mostly the GW potentials, a correction for Pulay stress, and 8 k-points, moved a quarter of a step off Γ. The learned potential PET-MAD relaxed all 8 distinct arrangements of the added and missing atoms. It then searched for distortions from 178 shaken starts, and PBEsol relaxed its lowest 7 minima and went on from the lowest. The arrangements had two searches, of which the second and longer favoured symmetric ones, and replaced the first only if PBEsol put it 3 meV per formula unit lower. Each functional relaxed the atoms and the lattice itself, and went on downhill wherever a vibration at Γ was unstable, alone or with a strain, whose stiffness was taken from the learned potential. So only distortions with this cell's period were tried. Force constants are by central differences: along all 141 directions in PBEsol, and along the soft and polar ones (20 in r²SCAN+rVV10 and 24 in the LDA) in the others, with PBEsol's between the rest. Optical permittivities and Born charges are by perturbation theory, which VASP doesn't have for meta-GGAs. So each permittivity that is labelled r²SCAN+rVV10 has that functional's structure and forces, but PBEsol's optical part and Born charges on that structure. For fields of 1 MV/cm, the atoms are relaxed at fixed strain under the field's forces on their zero-field Born charges, with the symmetry that the field leaves. Gaps are on a finer mesh through Γ. A hybrid's is for the r²SCAN+rVV10 structure, as PBEsol's gap there plus the hybrid's change from it on a coarse mesh. The dielectric-dependent hybrid is PBE0 with its share of exact exchange set to 1 over PBEsol's mean optical permittivity there.", "definitions": "Permittivities are relative and at fixed strain, for one domain with classical ions at 0 K, and have no part from moving walls, hopping defects or carriers. a, b and c are the conventional axes of the ideal rutile structure, as this cell deforms them. Where it shears them, values along a, b and c are along the three perpendicular directions that lie nearest to them. A mean is a third of the trace. A numerical range is for every force constant being 0.1 eV/Å² stiffer or softer, and a permittivity is given as over a value where a direction that carries a dipole is too flat to resolve. The permittivity between two fields is the change in electric displacement over the change in field, each applied to the relaxed cell. An axis's soft mode is the lowest transverse vibration that gives at least a tenth of the ions' permittivity along it, or else the one that gives most. Where several give about a tenth, a slight change in the forces can change which that is. A negative frequency is an imaginary one. A polar distortion is one that allows a polarisation which the ions on their ideal sites wouldn't, and may be only a dopant's off-centring. Shifts are from the nearest ideal sites, less the anions' mean shift. Their polarisation has no part from the electrons, and includes that of the atoms that move around a dopant or vacancy, which isn't ferroelectricity. Space groups hold within 0.012 Å, and coordinations are Hoppe's effective ones. A cell's framework is the bonds of the cations on Ti's sites, up to 1.3 times each one's mean length. The cell counts as its phase while it keeps most of the ideal framework's bonds, gains few others, and keeps roughly its shape, so it may be tilted, distorted, or rebuilt around a dopant.", "known_errors": ["Against measurements, where the first method is judged by marks that were set beforehand. In these checks alone, a cell with any polar distortion counts as having a 1/ε of 0, since none of the measured crystals is ferroelectric.", "1/ε of rutile, anatase, SnO₂ and GeO₂ at room temperature, in r²SCAN+rVV10, PBEsol and the LDA: 7 values are off by a mean 27%, 31% and 21%, or with signs −23%, −31% and −19% (mark 20%). That misses.", "1/ε of rutile, titanates and BaZrO₃ under 50 K, in r²SCAN+rVV10, PBEsol and the LDA: 6 values are off by a mean 32%, 49% and 31%, or with signs −27%, −49% and −2.7% (mark 20%). That misses.", "1/ε between undoped oxides or their axes, in r²SCAN+rVV10, PBEsol and the LDA: 20 changes are off by 23%, 24% and 26% of their mean size (mark 50%); the sign is right in 20, 20 and 20 of 20 (mark 80%). That passes. Scored again afterwards, with each polar cell's own permittivity: 20 changes are off by 24%, 26% and 26% of their mean size; the sign is right in 20, 19 and 20 of 20.", "1/ε with doping or alloying, in rutile, perovskites and MgO, where Al in rutile has only a sign, in r²SCAN+rVV10, PBEsol and the LDA: 7 changes are off by 132%, 122% and 136% of their mean size (mark 50%); the sign is right in 8, 5 and 7 of 10 (mark 80%). That misses. Scored again afterwards, with each polar cell's own permittivity: 7 changes are off by 62%, 72% and 63% of their mean size; the sign is right in 8, 6 and 7 of 10.", "SrTiO₃'s permittivity between ±1 MV/cm at room temperature, from a fit that is probably extrapolated, and which of two directions in rutile a field lowers more, in r²SCAN+rVV10, PBEsol and the LDA: 1 value is off by 39%, 54% and 17%, or with signs 39%, 54% and 17% (mark 30%); the sign is right in 1, 1 and 1 of 1 (mark 100%). That misses.", "Undoped oxides' soft modes at room temperature, in r²SCAN+rVV10, PBEsol and the LDA: 11 values are off by a mean 17%, 27% and 15%, or with signs −14%, −27% and −9% (mark 15%). That misses.", "Undoped oxides' lattice constants at room temperature, in r²SCAN+rVV10, PBEsol and the LDA: 12 values are off by a mean 0.2%, 0.3% and 1.2%, or with signs −0.2%, −0.3% and −1.2% (mark 0.5%). That passes.", "Undoped oxides' optical permittivity, which for the first method is PBEsol's on its structure, in r²SCAN+rVV10, PBEsol and the LDA: 7 values are off by a mean 15%, 16% and 15%, or with signs 15%, 16% and 15% (mark 10%). That misses.", "Undoped oxides' gaps, mostly optical ones, in HSE06, the dielectric-dependent hybrid, r²SCAN+rVV10, PBEsol and the LDA: 18 values are off by a mean 8%, 6%, 29%, 42% and 40%, or with signs −2.6%, 3.0%, −29%, −42% and −40% (mark 10%); 11 changes are off by 38%, 20%, 38%, 48% and 43% of their mean size (mark 50%); the sign is right in 10, 11, 10, 9 and 10 of 11 (mark 80%). That passes.", "Undoped rutile TiO₂ is much too soft here. Its permittivity in r²SCAN+rVV10 is about 270 along a and 440 along c, against a measured 90 and 167 at room temperature, and 115 and 251 at 4 K (Samara and Peercy). So it probably turns polar too readily with strain or dopants. In PBEsol even the stress-free crystal distorts, by its vibration at (½, ½, ¼), which the real one doesn't.", "A ferroelectric cell's permittivity is that of one frozen domain. So a dopant or strain that makes it more polar can lower it here, and yet raise it at room temperature, by bringing the Curie point nearer. No such permittivity has a check against measurements.", "A finer k-mesh moved a soft mode's force constant by up to 0.1 eV/Å² in rutile, anatase and SrTiO₃, which is about 3% of a permittivity of 100, and 30% of one of 1,000. Equivalent axes can differ by as much. Four cases were repeated whole on finer meshes, which moved their gaps by under 1%.", "In the first 63 repeats in Quantum ESPRESSO, with other potentials, PBEsol's 1/ε differed by a median 3%. Soft crystals differed more: KTaO₃'s permittivity was about 330 here and 2,500 there, and BaO's 109 and 75.", "A doped cell is one arrangement, and not an average over them. So the arrangement, and the cell's shape, can decide the sign of a change, and of a trend with the share.", "The learned potential slightly favours polar forms. Of the first 135 cells that were searched again from another seed, two ended lower, by 1 and 4 meV per formula unit. "], "doubts": ["Some of these results are doubtful; see the notes after them."], "static_permittivity_along_a_b_c": {"r²SCAN+rVV10": [240, 240, 380], "PBEsol": [258, 258, 830], "LDA": [220, 220, 319]}, "mean_static_permittivity": {"r²SCAN+rVV10": 287, "PBEsol": 448, "LDA": 253}, "principal_static_permittivities": {"r²SCAN+rVV10": [220, 260, 380], "PBEsol": [144, 373, 830], "LDA": [182, 257, 319]}, "optical_permittivity_along_a_b_c": {"PBEsol on the r²SCAN+rVV10 structure": [7.38, 7.38, 8.77], "PBEsol": [7.28, 7.28, 8.74], "LDA": [7.46, 7.46, 8.83]}, "along c (the most polarisable axis in PBEsol)": {"static_permittivity's_numerical_range": {"r²SCAN+rVV10": [345, 426], "PBEsol": [660, 1150], "LDA": [295, 348]}, "permittivity_between_fields_of_±1_MV_per_cm": {"r²SCAN+rVV10": 264, "PBEsol": 349, "LDA": 240}, "polarisation_gained_in_each_field_uC_per_cm2": {"r²SCAN+rVV10": [22.62, 23.97], "PBEsol": [28.84, 32.72], "LDA": [20.73, 21.62]}, "energy_stored_in_each_field_J_per_cm3": {"r²SCAN+rVV10": [9.61, 10.16], "PBEsol": [10.74, 11.28], "LDA": [9.15, 9.61]}}, "soft_mode_along_a_b_c_per_cm": {"r²SCAN+rVV10": [56, 56, 67], "PBEsol": [48, 48, 46], "LDA": [57, 57, 74]}, "its_share_of_the_ions'_permittivity": {"r²SCAN+rVV10": [0.21, 0.21, 0.43], "PBEsol": [0.36, 0.36, 0.68], "LDA": [0.28, 0.28, 0.41]}, "the_cell's_lowest_and_highest_optical_vibration_per_cm": {"PBEsol": [46, 846]}, "gap_eV": {"r²SCAN+rVV10": 2.06, "PBEsol": 1.79, "LDA": 1.7, "HSE06": 3.13, "dielectric-dependent hybrid": 2.83}, "dielectric-dependent_hybrid's_share_of_exact_exchange": 0.128, "space_group": {"r²SCAN+rVV10": "Cm, whose arrangement is itself polar", "PBEsol": "Cm, whose arrangement is itself polar", "LDA": "Cm, whose arrangement is itself polar"}, "a_b_c_A": {"r²SCAN+rVV10": [4.599, 4.599, 2.964], "PBEsol": [4.607, 4.607, 2.953], "LDA": [4.566, 4.566, 2.933]}, "angles_deg": {"r²SCAN+rVV10": [90.0, 90.0, 89.9], "PBEsol": [90.0, 90.0, 89.8], "LDA": [90.0, 90.0, 89.9]}, "volume_per_formula_unit_A3": {"r²SCAN+rVV10": 31.34, "PBEsol": 31.34, "LDA": 30.57}, "mean_polar_shift_of_Ti_along_a_b_c_A": {"r²SCAN+rVV10": [0.017, 0.017, 0.001], "PBEsol": [0.025, 0.025, 0.004], "LDA": [0.009, 0.009, 0.0]}, "polarisation_of_the_ions'_shifts_by_formal_charges_uC_per_cm2": {"r²SCAN+rVV10": 4.3, "PBEsol": 6.6, "LDA": 2.4}, "what_explains_them_in_r²SCAN+rVV10": {"by_element": {"Ti": {"mean_bond_A": 1.958, "shortest_bond_A": 1.865, "coordination": 5.9, "largest_shift_A": 0.09, "mean_PBEsol_born_charge_along_a_b_c_e": [6.17, 6.17, 7.49]}, "Ta": {"mean_bond_A": 1.975, "shortest_bond_A": 1.951, "coordination": 6.0, "largest_shift_A": 0.01, "mean_PBEsol_born_charge_along_a_b_c_e": [7.45, 7.45, 9.02]}, "O": {"largest_shift_A": 0.04, "mean_PBEsol_born_charge_along_a_b_c_e": [-3.11, -3.11, -3.77]}, "N": {"largest_shift_A": 0.0, "mean_PBEsol_born_charge_along_a_b_c_e": [-3.61, -3.61, -4.42]}}, "framework's_bonds": {"ideal": 96, "lost": 0, "new": 0}, "valence_edge": {"over_the_mean_potential_at_the_oxygen_cores_eV": 122.97, "elements'_shares": {"O": 0.72, "N": 0.18, "Ti": 0.09}}, "conduction_edge": {"over_the_mean_potential_at_the_oxygen_cores_eV": 125.03, "elements'_shares": {"Ti": 0.95, "O": 0.05}}}, "changes": {"from": "rutile TiO₂, stress-free", "1000 over the mean static permittivity": {"r²SCAN+rVV10": 0.4, "PBEsol": 0.1, "LDA": -0.1, "methods_agree_on_the_sign": "too close to tell"}, "the permittivity between fields of ±1 MV/cm along the most polarisable axis": {"r²SCAN+rVV10": -40.0, "PBEsol": -66.0, "LDA": -32.0, "methods_agree_on_the_sign": "yes"}, "the gap, in eV": {"r²SCAN+rVV10": -0.15, "PBEsol": -0.08, "LDA": -0.14, "HSE06": -0.27, "dielectric-dependent hybrid": -0.17, "methods_agree_on_the_sign": "yes"}}, "r²SCAN+rVV10_structure": {"cell_A": [[4.604, 4.604, 5.929], [4.604, 4.604, -5.928], [-4.593, 4.593, -5.928]], "fractional_positions": {"Ti": "0.1287 0.3754 0.0035; 0.0059 0.9996 0.0082; 0.3788 0.1249 0.0035; 0.1347 0.8710 0.5000; 0.0011 0.5008 0.5000; 0.3739 0.6325 0.5000; 0.2522 0.2539 0.5000; 0.6183 0.3780 0.5000; 0.4934 0.9933 0.5000; 0.2574 0.7478 0.0067; 0.6252 0.8789 0.9965; 0.4977 0.5078 0.9918; 0.8753 0.6285 0.9965; 0.7506 0.2545 0.9933; 0.7511 0.7466 0.5000", "Ta": "0.8736 0.1235 0.5000", "O": "0.0988 0.0981 0.5000; 0.2223 0.2771 0.6953; 0.4730 0.0278 0.6967; 0.0271 0.4724 0.3047; 0.0974 0.5968 0.0006; 0.2763 0.2245 0.3033; 0.1526 0.1500 0.0023; 0.3468 0.3476 0.9992; 0.5968 0.0974 0.9994; 0.0277 0.9719 0.8066; 0.2749 0.7215 0.8064; 0.1515 0.6509 0.5000; 0.5265 0.4693 0.8052; 0.2213 0.7745 0.1948; 0.4037 0.3983 0.5000; 0.5981 0.5966 0.5000; 0.7782 0.2215 0.8049; 0.4733 0.5265 0.1951; 0.6504 0.1545 0.5000; 0.8474 0.3499 0.5000; 0.7210 0.2786 0.1934; 0.9685 0.0279 0.1936; 0.7247 0.7769 0.6964; 0.9726 0.5269 0.6955; 0.5283 0.9733 0.3036; 0.4019 0.9012 0.0009; 0.7771 0.7224 0.3045; 0.6503 0.6523 0.9977; 0.8476 0.8468 0.0008; 0.9010 0.4021 0.9991; 0.8981 0.9010 0.5000", "N": "0.3473 0.8466 0.5000"}}, "notes_on_the_results": {"doubts": ["In PBEsol a vibration that carries a dipole is so soft that the static permittivity along c (the most polarisable axis in PBEsol) is uncertain by more than 20%.", "The functionals differ more than twofold on the static permittivity along c (the most polarisable axis in PBEsol).", "The functionals differ more than twofold on the polarisation of its ions' shifts, so their static permittivities are for different states.", "In r²SCAN+rVV10, PBEsol and the LDA the cell is polar, so its permittivity may be a frozen ferroelectric's, and far from that at room temperature."]}, "run_times": ["a search with the learned potential PET-MAD, 3 runs (48 atoms): 158 to 257 s each on 16 vCPUs (AMD EPYC, Intel Xeon).", "a search with the learned potential PET-MAD, 3 runs (48 atoms): 199 to 301 s each on 32 vCPUs (AMD EPYC, Intel Xeon).", "PBEsol relaxation in VASP, 23 runs (48 atoms): 175 to 1,355 s each on 32 vCPUs (AMD EPYC, Intel Xeon).", "PBEsol forces on displaced atoms in VASP, 21 runs (48 atoms): 893 to 3,187 s each on 32 vCPUs (AMD EPYC, Intel Xeon).", "r²SCAN+rVV10 relaxation in VASP, 5 runs (48 atoms): 609 to 1,958 s each on 32 vCPUs (AMD EPYC, Intel Xeon).", "PBEsol permittivity and Born charges by perturbation theory in VASP, 3 runs (48 atoms): 2,140 to 3,931 s each on 32 vCPUs (AMD EPYC).", "r²SCAN+rVV10 forces on displaced atoms in VASP, 12 runs (48 atoms): 1,140 to 1,715 s each on 32 vCPUs (AMD EPYC, Intel Xeon).", "r²SCAN+rVV10 relaxation under constant forces in VASP, 6 runs (48 atoms): 1,620 to 2,702 s each on 32 vCPUs (AMD EPYC, Intel Xeon).", "r²SCAN+rVV10 levels on a fine mesh in VASP (48 atoms): 1,768 s on 32 vCPUs (AMD EPYC).", "PBEsol relaxation under constant forces in VASP, 4 runs (48 atoms): 691 to 1,233 s each on 32 vCPUs (AMD EPYC, Intel Xeon).", "PBEsol levels on a fine mesh in VASP, 4 runs (48 atoms): 651 to 1,192 s each on 32 vCPUs (AMD EPYC, Intel Xeon).", "LDA relaxation in VASP, 3 runs (48 atoms): 170 to 1,109 s each on 32 vCPUs (AMD EPYC, Intel Xeon).", "LDA forces on displaced atoms in VASP, 6 runs (48 atoms): 353 to 6,226 s each on 32 vCPUs (AMD EPYC, Intel Xeon).", "LDA permittivity and Born charges by perturbation theory in VASP (48 atoms): 3,661 s on 32 vCPUs (Intel Xeon).", "LDA relaxation under constant forces in VASP, 2 runs (48 atoms): 962 to 1,237 s each on 32 vCPUs (AMD EPYC).", "LDA levels on a fine mesh in VASP (48 atoms): 1,153 s on 32 vCPUs (AMD EPYC).", "HSE06 single point in VASP, 3 runs (48 atoms): 3,160 to 5,455 s each on 32 vCPUs (AMD EPYC, Intel Xeon).", "dielectric-dependent hybrid single point in VASP (48 atoms): 2,911 s on 32 vCPUs (AMD EPYC)."]}